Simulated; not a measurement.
{"formula": "ScTaO4", "space_group": "P2/c", "property": "Seebeck coefficient against doping and temperature", "of": {"carriers": "holes"}, "method": {"name": "Boltzmann equation at a constant relaxation time, on r²SCAN's bands with spin–orbit coupling", "program": "The DFT code and BoltzTraP2 26.3.1", "known_error": "In our only tests with gaps over 1 eV in r²SCAN, on three oxides and TiCoSb, whose gaps reach 2.2 eV, it fell short of all 14 measured coefficients, typically by a third."}, "notes": ["BoltzTraP2 interpolated the bands from 377 k-points that symmetry leaves distinct, and misses further points near the edges by about 1 meV.", "Each mass is that of one parabolic band with as many holes and the same conductivity or Seebeck coefficient.", "The values without an axis are for grains of all orientations side by side. In so low a symmetry the axes are the conductivity's principal ones, which are found anew at each doping and temperature.", "While one sign of carrier conducts, the coefficient depends on how the relaxation time changes with energy, and not on its length. The second set of values has scattering in proportion to the density of states, which in doped crystals missed measurements by more, nearly always falling short, and sometimes had the wrong sign.", "Doping only moves the Fermi level in the static crystal's bands, which is crude at 10²¹ per cm³. Phonon drag and polarons are left out, and whether the crystal can be so doped or so heated isn't calculated.", "The remaining notes are on the crystal's structure and ground state.", "In a wide-gap oxide of Ti, V, Nb, Ta, Mo or W, the gap in r²SCAN is typically 0 to 15% below the measured edge of absorption, by our tests."], "caution": "Some of these results are doubtful; see the notes after them.", "values": {"net_doping_per_cm3": [1e+18, 1e+19, 1e+20, 1e+21], "seebeck_coefficient_microvolt_per_K": {"300 K": [743, 545, 349, 171], "600 K": [841, 643, 445, 252], "900 K": [884, 685, 487, 290]}, "seebeck_coefficient_with_scattering_by_density_of_states_microvolt_per_K": {"300 K": [653, 455, 261, 101], "600 K": [774, 576, 379, 194], "900 K": [840, 642, 444, 252]}, "seebeck_coefficient_by_axis_microvolt_per_K": {"best conducting": {"300 K": [742, 544, 348, 169], "600 K": [830, 632, 434, 240], "900 K": [870, 671, 473, 276]}, "second": {"300 K": [715, 517, 321, 141], "600 K": [821, 623, 427, 268], "900 K": [913, 715, 517, 318]}, "third": {"300 K": [809, 611, 414, 226], "600 K": [883, 684, 485, 255], "900 K": [869, 671, 473, 277]}}, "conductivity_over_relaxation_time_1e18_per_ohm_m_s": {"300 K": [0.008, 0.08, 0.79, 7.2], "600 K": [0.0063, 0.063, 0.62, 6.0], "900 K": [0.0053, 0.053, 0.53, 5.2]}, "conductivity_over_relaxation_time_by_axis_1e18_per_ohm_m_s": {"best conducting": {"300 K": [0.011, 0.11, 1.1, 10], "600 K": [0.0082, 0.082, 0.82, 7.8], "900 K": [0.0066, 0.066, 0.65, 6.3]}, "second": {"300 K": [0.0091, 0.091, 0.89, 7.3], "600 K": [0.0056, 0.056, 0.56, 5.3], "900 K": [0.0051, 0.051, 0.51, 5.1]}, "third": {"300 K": [0.0039, 0.039, 0.4, 4.5], "600 K": [0.0049, 0.049, 0.49, 4.8], "900 K": [0.0042, 0.042, 0.42, 4.0]}}, "fermi_level_below_the_valence_band_top_eV": {"300 K": [-0.16, -0.1, -0.03, 0.04], "600 K": [-0.38, -0.26, -0.14, -0.01], "900 K": [-0.62, -0.44, -0.27, -0.08]}, "conductivity_mass_in_electron_masses": {"300 K": [3.5, 3.5, 3.6, 3.9], "600 K": [4.5, 4.5, 4.5, 4.7], "900 K": [5.3, 5.3, 5.3, 5.5]}, "seebeck_mass_in_electron_masses": {"300 K": [6.9, 6.9, 7.0, 7.5], "600 K": [7.4, 7.4, 7.4, 7.5], "900 K": [6.8, 6.8, 6.8, 6.8]}, "highest_power_factor_over_relaxation_time_1e10_W_per_m_K2_s": {"300 K": 21, "600 K": 38, "900 K": 43}, "doping_at_that_power_factor_per_cm3": {"300 K": 1e+21, "600 K": 1e+21, "900 K": 1e+21}, "seebeck_coefficient_at_that_power_factor_microvolt_per_K": {"300 K": 171, "600 K": 252, "900 K": 290}, "gap_of_these_bands_eV": 4.65}, "structure": {"cell": {"a": 4.807, "b": 5.69, "c": 5.11, "beta": 91.42}, "sites": [["Sc", "2e", 0, 0.1771, 0.25], ["Ta", "2f", 0.5, 0.6778, 0.25], ["O", "4g", 0.2358, 0.1159, 0.5944], ["O", "4g", 0.2824, 0.3932, 0.0646]], "relaxed_in": "r²SCAN", "starting_structure": "a calculated one from the Materials Project"}, "ground_state": {"method": "r²SCAN", "program": "dft", "energy_above_hull_meV_per_atom": 0, "magnetic_order": "none"}, "notes_on_the_results": {"notes": ["The bands have a gap of 4.65 eV, against a gap of 4.66 eV without spin–orbit coupling.", "Within 0.3 eV of their top, the valence bands have maxima at Γ (one valley), at a point near k = (0.17, 0, −0.38) (2 valleys, 0.04 eV lower), at Γ (one valley, 0.07 eV lower), at a point near k = (0.18, 0, −0.24) (2 valleys, 0.10 eV lower) and further off at other points. Here k is in the reciprocal axes of the conventional cell. Valleys with a barrier of under 15 meV between them count as one.", "The highest power factor is sought among the dopings of 10¹⁷ to 10²¹ per cm³ that give the coefficient the carriers' own sign, and leave the Fermi level within 0.5 eV of the gap. At 300, 600 and 900 K it is still rising at one of those limits.", "The remaining notes are on the crystal's structure and ground state.", "Learned potentials relaxed some other structures of this formula and put them higher, and DFT didn't calculate them, so one may still be lower."]}, "run_times": {"this_property": ["r²SCAN+SOC single point with band energies, 3 runs (12 atoms, 72 k-points): from 12 s (bands at 22 k-points) to 88 s (bands at 294 k-points) on 16 vCPUs (AMD EPYC), summing to 2.4 min.", "BoltzTraP2, band interpolation and Boltzmann transport (12 atoms, 16 bands, 377 irreducible k-points): 10 s on 4 vCPUs (Intel Xeon).", "BoltzTraP2, band interpolation and search for valleys (12 atoms, 16 bands, 377 irreducible k-points): 5 s on 4 vCPUs (Intel Xeon).", "Together these used 40 vCPU-minutes."]}}